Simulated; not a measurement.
{"series": "A molecule breaks one of a surface atom's bonds (the etchant: SF₄; the proton's relay: none; the atom's end groups: F₃; the atom's bonds to the solid: 1; the earlier steps: 2 × HF; the kind of bond: one to the solid)", "what_changes": "the surface and its site", "about": "These values are gathered from the members' own records, and the series may have further members that aren't given here. A pair of members is compared in the methods that have both. The methods disagree on it if two put it in opposite orders, each by more than any stated margin, and it's otherwise too close to tell if one is within that margin. Signs are counted likewise. A percentage is null where the mean size is within the margin. Agreement between methods doesn't show that they're right.", "quantities": [{"quantity": "the barrier from the lowest earlier minimum on the surface to the saddle, in eV", "methods_and_checks": ["Plane-wave PAW DFT on slabs in VASP 6.6.1, with no zero-point terms. A learned potential proposed the structures, r²SCAN+rVV10 converged them, and any other method is a single point on those. Where 17 saddles from the same search were set against experiments, mostly for small molecules on silicon and metals, r²SCAN+rVV10's energy from the gas was off by 0.38 eV on average (70% of their mean size), and too low in 16. Against seven measured activation energies of eliminations from silanes, halodisilanes and germanes in the gas, r²SCAN+rVV10 with zero-point terms was off by 0.18 eV on average (8%), and missed our mark on the changes between like reactions (0.28 eV off, or about 100% of their mean size). On those molecules ωB97M-V (7%) and CCSD(T) (5%) met our marks. The highest step of one atom's removal didn't predict the measured activation energies of eight whole etches of Si and SiO₂, and missed our mark. Three of those, all by halogens or their atoms, had a stage for which no path to a stable product was found, and the other five were off by 0.8 eV on average (about 80%). These checks, and any counts of repeated searches, are from calculations in our DFT code, another code. The quickest 26 of 28 steps that were searched afresh in both codes had the same sort of outcome, though in one a search found only a part of the path. Their r²SCAN+rVV10 barriers and other energies differed by a mean 0.018 eV (under 2%), and by at most 0.05 eV but for two reaction energies (0.13 and 0.28 eV), whose searches probably found different products. The other 2 weren't compared. RPBE has no dispersion term, so can put a state that dispersion binds, as it does a large adsorbed molecule, far too high. The methods' agreement is therefore also counted without it. A value “on a cluster” is a hybrid's on the slab, corrected to the named method on a cluster that is cut from it, and so isn't independent of that hybrid's."], "members": [{"member": "amorphous SiO₂ with 4.1 OH per nm²; site 1; (*O)SiF₃; bond to *O (a back bond)", "note": "Its own record lists a doubt.", "r²SCAN+rVV10": 0.52, "CCSD(T) on a cluster": 0.61, "HSE06-D3(BJ)": 0.67, "rev-vdW-DF2": 0.57, "RPBE": 1.01, "ωB97M-V on a cluster": 0.61}, {"member": "α-cristobalite SiO₂(101) with 4.9 single silanols per nm²; site 1; (*O)SiF₃; bond to *O (a back bond)", "r²SCAN+rVV10": 0.91, "HSE06-D3(BJ)": 1.19, "rev-vdW-DF2": 0.98, "RPBE": 1.85, "ωB97M-V on a cluster": 1.08}, {"member": "β-Si₃N₄(0001) with 6.0 NH₂ and 6.0 NH per nm²; site 1; (*N)SiF₃; bond to *N (a back bond)", "note": "Its own record lists a doubt. Its path starts after some of the surface's atoms have changed their bonds, whose barrier wasn't calculated. It counts from a form of the surface 0.13 eV below the prepared one.", "r²SCAN+rVV10": 1.71, "HSE06-D3(BJ)": 1.89, "rev-vdW-DF2": 1.69, "RPBE": 2.12, "ωB97M-V on a cluster": 1.86}], "agreement": {"margin": 0.03, "all methods but CCSD(T) on a cluster and RPBE and ωB97M-V on a cluster": {"on_each_member's_sign": {"agree": 3, "disagree": 0}, "on_each_pair's_order": {"agree": 3, "disagree": 0}}, "all methods": {"on_each_member's_sign": {"agree": 3, "disagree": 0}, "on_each_pair's_order": {"agree": 3, "disagree": 0}}, "HSE06-D3(BJ) against r²SCAN+rVV10": {"on_each_member's_sign": {"agree": 3, "disagree": 0}, "on_each_pair's_order": {"agree": 3, "disagree": 0}, "mean_difference": 0.203, "mean_absolute_difference_as_percent_of_the_mean_size": 19.4, "mean_absolute_difference_in_changes_between_members_as_percent_of_their_mean_size": 10.9}, "rev-vdW-DF2 against r²SCAN+rVV10": {"on_each_member's_sign": {"agree": 3, "disagree": 0}, "on_each_pair's_order": {"agree": 3, "disagree": 0}, "mean_difference": 0.0333, "mean_absolute_difference_as_percent_of_the_mean_size": 4.5, "mean_absolute_difference_in_changes_between_members_as_percent_of_their_mean_size": 7.6}, "RPBE against r²SCAN+rVV10": {"on_each_member's_sign": {"agree": 3, "disagree": 0}, "on_each_pair's_order": {"agree": 3, "disagree": 0}, "mean_difference": 0.613, "mean_absolute_difference_as_percent_of_the_mean_size": 58.6, "mean_absolute_difference_in_changes_between_members_as_percent_of_their_mean_size": 44.5}, "ωB97M-V on a cluster against r²SCAN+rVV10": {"on_each_member's_sign": {"agree": 3, "disagree": 0}, "on_each_pair's_order": {"agree": 3, "disagree": 0}, "mean_difference": 0.137, "mean_absolute_difference_as_percent_of_the_mean_size": 13.1, "mean_absolute_difference_in_changes_between_members_as_percent_of_their_mean_size": 6.7}}}, {"quantity": "the largest rise on the whole way from the reactants to the products, any desorption included, in eV", "methods_and_checks": ["Plane-wave PAW DFT on slabs in VASP 6.6.1, with no zero-point terms. A learned potential proposed the structures, r²SCAN+rVV10 converged them, and any other method is a single point on those. Where 17 saddles from the same search were set against experiments, mostly for small molecules on silicon and metals, r²SCAN+rVV10's energy from the gas was off by 0.38 eV on average (70% of their mean size), and too low in 16. Against seven measured activation energies of eliminations from silanes, halodisilanes and germanes in the gas, r²SCAN+rVV10 with zero-point terms was off by 0.18 eV on average (8%), and missed our mark on the changes between like reactions (0.28 eV off, or about 100% of their mean size). On those molecules ωB97M-V (7%) and CCSD(T) (5%) met our marks. The highest step of one atom's removal didn't predict the measured activation energies of eight whole etches of Si and SiO₂, and missed our mark. Three of those, all by halogens or their atoms, had a stage for which no path to a stable product was found, and the other five were off by 0.8 eV on average (about 80%). These checks, and any counts of repeated searches, are from calculations in our DFT code, another code. The quickest 26 of 28 steps that were searched afresh in both codes had the same sort of outcome, though in one a search found only a part of the path. Their r²SCAN+rVV10 barriers and other energies differed by a mean 0.018 eV (under 2%), and by at most 0.05 eV but for two reaction energies (0.13 and 0.28 eV), whose searches probably found different products. The other 2 weren't compared. RPBE has no dispersion term, so can put a state that dispersion binds, as it does a large adsorbed molecule, far too high. The methods' agreement is therefore also counted without it. A value “on a cluster” is a hybrid's on the slab, corrected to the named method on a cluster that is cut from it, and so isn't independent of that hybrid's."], "members": [{"member": "amorphous SiO₂ with 4.1 OH per nm²; site 1; (*O)SiF₃; bond to *O (a back bond)", "note": "Its own record lists a doubt. In r²SCAN+rVV10 its surface after the step lies 0.75 eV above the lowest product found, so a better way to the gas may need up to that much less.", "r²SCAN+rVV10": 0.8, "CCSD(T) on a cluster": 0.74, "HSE06-D3(BJ)": 0.79, "rev-vdW-DF2": 0.66, "RPBE": 1.09, "ωB97M-V on a cluster": 0.82}, {"member": "α-cristobalite SiO₂(101) with 4.9 single silanols per nm²; site 1; (*O)SiF₃; bond to *O (a back bond)", "r²SCAN+rVV10": 0.91, "HSE06-D3(BJ)": 1.19, "rev-vdW-DF2": 0.98, "RPBE": 1.85, "ωB97M-V on a cluster": 1.08}, {"member": "β-Si₃N₄(0001) with 6.0 NH₂ and 6.0 NH per nm²; site 1; (*N)SiF₃; bond to *N (a back bond)", "note": "Its own record lists a doubt. Its path starts after some of the surface's atoms have changed their bonds, whose barrier wasn't calculated. It counts from a form of the surface 0.13 eV below the prepared one.", "r²SCAN+rVV10": 1.71, "HSE06-D3(BJ)": 1.89, "rev-vdW-DF2": 1.69, "RPBE": 2.12, "ωB97M-V on a cluster": 1.86}], "agreement": {"margin": 0.03, "all methods but CCSD(T) on a cluster and RPBE and ωB97M-V on a cluster": {"on_each_member's_sign": {"agree": 3, "disagree": 0}, "on_each_pair's_order": {"agree": 3, "disagree": 0}}, "all methods": {"on_each_member's_sign": {"agree": 3, "disagree": 0}, "on_each_pair's_order": {"agree": 3, "disagree": 0}}, "HSE06-D3(BJ) against r²SCAN+rVV10": {"on_each_member's_sign": {"agree": 3, "disagree": 0}, "on_each_pair's_order": {"agree": 3, "disagree": 0}, "mean_difference": 0.15, "mean_absolute_difference_as_percent_of_the_mean_size": 13.7, "mean_absolute_difference_in_changes_between_members_as_percent_of_their_mean_size": 31.9}, "rev-vdW-DF2 against r²SCAN+rVV10": {"on_each_member's_sign": {"agree": 3, "disagree": 0}, "on_each_pair's_order": {"agree": 3, "disagree": 0}, "mean_difference": -0.03, "mean_absolute_difference_as_percent_of_the_mean_size": 6.7, "mean_absolute_difference_in_changes_between_members_as_percent_of_their_mean_size": 23.1}, "RPBE against r²SCAN+rVV10": {"on_each_member's_sign": {"agree": 3, "disagree": 0}, "on_each_pair's_order": {"agree": 3, "disagree": 0}, "mean_difference": 0.547, "mean_absolute_difference_as_percent_of_the_mean_size": 48.0, "mean_absolute_difference_in_changes_between_members_as_percent_of_their_mean_size": 71.4}, "ωB97M-V on a cluster against r²SCAN+rVV10": {"on_each_member's_sign": {"agree": 3, "disagree": 0}, "on_each_pair's_order": {"agree": 3, "disagree": 0}, "mean_difference": 0.113, "mean_absolute_difference_as_percent_of_the_mean_size": 9.9, "mean_absolute_difference_in_changes_between_members_as_percent_of_their_mean_size": 16.5}}}, {"quantity": "the saddle's energy from the gas, in eV", "methods_and_checks": ["Plane-wave PAW DFT on slabs in VASP 6.6.1, with no zero-point terms. A learned potential proposed the structures, r²SCAN+rVV10 converged them, and any other method is a single point on those. Where 17 saddles from the same search were set against experiments, mostly for small molecules on silicon and metals, r²SCAN+rVV10's energy from the gas was off by 0.38 eV on average (70% of their mean size), and too low in 16. Against seven measured activation energies of eliminations from silanes, halodisilanes and germanes in the gas, r²SCAN+rVV10 with zero-point terms was off by 0.18 eV on average (8%), and missed our mark on the changes between like reactions (0.28 eV off, or about 100% of their mean size). On those molecules ωB97M-V (7%) and CCSD(T) (5%) met our marks. The highest step of one atom's removal didn't predict the measured activation energies of eight whole etches of Si and SiO₂, and missed our mark. Three of those, all by halogens or their atoms, had a stage for which no path to a stable product was found, and the other five were off by 0.8 eV on average (about 80%). These checks, and any counts of repeated searches, are from calculations in our DFT code, another code. The quickest 26 of 28 steps that were searched afresh in both codes had the same sort of outcome, though in one a search found only a part of the path. Their r²SCAN+rVV10 barriers and other energies differed by a mean 0.018 eV (under 2%), and by at most 0.05 eV but for two reaction energies (0.13 and 0.28 eV), whose searches probably found different products. The other 2 weren't compared. RPBE has no dispersion term, so can put a state that dispersion binds, as it does a large adsorbed molecule, far too high. The methods' agreement is therefore also counted without it. A value “on a cluster” is a hybrid's on the slab, corrected to the named method on a cluster that is cut from it, and so isn't independent of that hybrid's."], "members": [{"member": "amorphous SiO₂ with 4.1 OH per nm²; site 1; (*O)SiF₃; bond to *O (a back bond)", "note": "Its own record lists a doubt.", "r²SCAN+rVV10": 0.02, "CCSD(T) on a cluster": 0.2, "HSE06-D3(BJ)": 0.25, "rev-vdW-DF2": 0.15, "RPBE": 1.09, "ωB97M-V on a cluster": 0.19}, {"member": "α-cristobalite SiO₂(101) with 4.9 single silanols per nm²; site 1; (*O)SiF₃; bond to *O (a back bond)", "r²SCAN+rVV10": 0.36, "HSE06-D3(BJ)": 0.71, "rev-vdW-DF2": 0.5, "RPBE": 1.87, "ωB97M-V on a cluster": 0.59}, {"member": "β-Si₃N₄(0001) with 6.0 NH₂ and 6.0 NH per nm²; site 1; (*N)SiF₃; bond to *N (a back bond)", "note": "Its own record lists a doubt. Its path starts after some of the surface's atoms have changed their bonds, whose barrier wasn't calculated. It counts from a form of the surface 0.13 eV below the prepared one.", "r²SCAN+rVV10": 1.1, "HSE06-D3(BJ)": 1.42, "rev-vdW-DF2": 1.1, "RPBE": 2.13, "ωB97M-V on a cluster": 1.4}], "agreement": {"margin": 0.03, "all methods but CCSD(T) on a cluster and RPBE and ωB97M-V on a cluster": {"on_each_member's_sign": {"agree": 2, "disagree": 0, "too_close_to_tell": 1}, "on_each_pair's_order": {"agree": 3, "disagree": 0}}, "all methods": {"on_each_member's_sign": {"agree": 2, "disagree": 0, "too_close_to_tell": 1}, "on_each_pair's_order": {"agree": 3, "disagree": 0}}, "HSE06-D3(BJ) against r²SCAN+rVV10": {"on_each_member's_sign": {"agree": 2, "disagree": 0, "too_close_to_tell": 1}, "on_each_pair's_order": {"agree": 3, "disagree": 0}, "mean_difference": 0.3, "mean_absolute_difference_as_percent_of_the_mean_size": 60.8, "mean_absolute_difference_in_changes_between_members_as_percent_of_their_mean_size": 11.1}, "rev-vdW-DF2 against r²SCAN+rVV10": {"on_each_member's_sign": {"agree": 2, "disagree": 0, "too_close_to_tell": 1}, "on_each_pair's_order": {"agree": 3, "disagree": 0}, "mean_difference": 0.09, "mean_absolute_difference_as_percent_of_the_mean_size": 18.2, "mean_absolute_difference_in_changes_between_members_as_percent_of_their_mean_size": 13.0}, "RPBE against r²SCAN+rVV10": {"on_each_member's_sign": {"agree": 2, "disagree": 0, "too_close_to_tell": 1}, "on_each_pair's_order": {"agree": 3, "disagree": 0}, "mean_difference": 1.2, "mean_absolute_difference_as_percent_of_the_mean_size": 243.9, "mean_absolute_difference_in_changes_between_members_as_percent_of_their_mean_size": 44.4}, "ωB97M-V on a cluster against r²SCAN+rVV10": {"on_each_member's_sign": {"agree": 2, "disagree": 0, "too_close_to_tell": 1}, "on_each_pair's_order": {"agree": 3, "disagree": 0}, "mean_difference": 0.233, "mean_absolute_difference_as_percent_of_the_mean_size": 47.3, "mean_absolute_difference_in_changes_between_members_as_percent_of_their_mean_size": 12.0}}}, {"quantity": "the adsorption energy, in eV", "methods_and_checks": ["Plane-wave PAW DFT on slabs in VASP 6.6.1, with no zero-point terms. A learned potential proposed the structures, r²SCAN+rVV10 converged them, and any other method is a single point on those. Where 17 saddles from the same search were set against experiments, mostly for small molecules on silicon and metals, r²SCAN+rVV10's energy from the gas was off by 0.38 eV on average (70% of their mean size), and too low in 16. Against seven measured activation energies of eliminations from silanes, halodisilanes and germanes in the gas, r²SCAN+rVV10 with zero-point terms was off by 0.18 eV on average (8%), and missed our mark on the changes between like reactions (0.28 eV off, or about 100% of their mean size). On those molecules ωB97M-V (7%) and CCSD(T) (5%) met our marks. The highest step of one atom's removal didn't predict the measured activation energies of eight whole etches of Si and SiO₂, and missed our mark. Three of those, all by halogens or their atoms, had a stage for which no path to a stable product was found, and the other five were off by 0.8 eV on average (about 80%). These checks, and any counts of repeated searches, are from calculations in our DFT code, another code. The quickest 26 of 28 steps that were searched afresh in both codes had the same sort of outcome, though in one a search found only a part of the path. Their r²SCAN+rVV10 barriers and other energies differed by a mean 0.018 eV (under 2%), and by at most 0.05 eV but for two reaction energies (0.13 and 0.28 eV), whose searches probably found different products. The other 2 weren't compared. RPBE has no dispersion term, so can put a state that dispersion binds, as it does a large adsorbed molecule, far too high. The methods' agreement is therefore also counted without it. A value “on a cluster” is a hybrid's on the slab, corrected to the named method on a cluster that is cut from it, and so isn't independent of that hybrid's."], "members": [{"member": "amorphous SiO₂ with 4.1 OH per nm²; site 1; (*O)SiF₃; bond to *O (a back bond)", "note": "Its own record lists a doubt.", "r²SCAN+rVV10": -0.49, "CCSD(T) on a cluster": -0.41, "HSE06-D3(BJ)": -0.42, "rev-vdW-DF2": -0.42, "RPBE": 0.08, "ωB97M-V on a cluster": -0.43}, {"member": "α-cristobalite SiO₂(101) with 4.9 single silanols per nm²; site 1; (*O)SiF₃; bond to *O (a back bond)", "r²SCAN+rVV10": -0.55, "HSE06-D3(BJ)": -0.48, "rev-vdW-DF2": -0.47, "RPBE": 0.02, "ωB97M-V on a cluster": -0.49}, {"member": "β-Si₃N₄(0001) with 6.0 NH₂ and 6.0 NH per nm²; site 1; (*N)SiF₃; bond to *N (a back bond)", "note": "Its own record lists a doubt. Its path starts after some of the surface's atoms have changed their bonds, whose barrier wasn't calculated. It counts from a form of the surface 0.13 eV below the prepared one.", "r²SCAN+rVV10": -0.61, "HSE06-D3(BJ)": -0.47, "rev-vdW-DF2": -0.59, "RPBE": 0.01, "ωB97M-V on a cluster": -0.47}], "agreement": {"margin": 0.03, "all methods but CCSD(T) on a cluster and RPBE and ωB97M-V on a cluster": {"on_each_member's_sign": {"agree": 3, "disagree": 0}, "on_each_pair's_order": {"agree": 2, "disagree": 0, "too_close_to_tell": 1}}, "all methods": {"on_each_member's_sign": {"agree": 0, "disagree": 1, "too_close_to_tell": 2}, "on_each_pair's_order": {"agree": 2, "disagree": 0, "too_close_to_tell": 1}}, "HSE06-D3(BJ) against r²SCAN+rVV10": {"on_each_member's_sign": {"agree": 3, "disagree": 0}, "on_each_pair's_order": {"agree": 2, "disagree": 0, "too_close_to_tell": 1}, "mean_difference": 0.0933, "mean_absolute_difference_as_percent_of_the_mean_size": 17.0, "mean_absolute_difference_in_changes_between_members_as_percent_of_their_mean_size": 58.3}, "rev-vdW-DF2 against r²SCAN+rVV10": {"on_each_member's_sign": {"agree": 3, "disagree": 0}, "on_each_pair's_order": {"agree": 3, "disagree": 0}, "mean_difference": 0.0567, "mean_absolute_difference_as_percent_of_the_mean_size": 10.3, "mean_absolute_difference_in_changes_between_members_as_percent_of_their_mean_size": 50.0}, "RPBE against r²SCAN+rVV10": {"on_each_member's_sign": {"agree": 0, "disagree": 1, "too_close_to_tell": 2}, "on_each_pair's_order": {"agree": 2, "disagree": 0, "too_close_to_tell": 1}, "mean_difference": 0.587, "mean_absolute_difference_as_percent_of_the_mean_size": 106.7, "mean_absolute_difference_in_changes_between_members_as_percent_of_their_mean_size": 41.7}, "ωB97M-V on a cluster against r²SCAN+rVV10": {"on_each_member's_sign": {"agree": 3, "disagree": 0}, "on_each_pair's_order": {"agree": 2, "disagree": 0, "too_close_to_tell": 1}, "mean_difference": 0.0867, "mean_absolute_difference_as_percent_of_the_mean_size": 15.8, "mean_absolute_difference_in_changes_between_members_as_percent_of_their_mean_size": 66.7}}}, {"quantity": "the reaction energy, in eV", "methods_and_checks": ["Plane-wave PAW DFT on slabs in VASP 6.6.1, with no zero-point terms. A learned potential proposed the structures, r²SCAN+rVV10 converged them, and any other method is a single point on those. Where 17 saddles from the same search were set against experiments, mostly for small molecules on silicon and metals, r²SCAN+rVV10's energy from the gas was off by 0.38 eV on average (70% of their mean size), and too low in 16. Against seven measured activation energies of eliminations from silanes, halodisilanes and germanes in the gas, r²SCAN+rVV10 with zero-point terms was off by 0.18 eV on average (8%), and missed our mark on the changes between like reactions (0.28 eV off, or about 100% of their mean size). On those molecules ωB97M-V (7%) and CCSD(T) (5%) met our marks. The highest step of one atom's removal didn't predict the measured activation energies of eight whole etches of Si and SiO₂, and missed our mark. Three of those, all by halogens or their atoms, had a stage for which no path to a stable product was found, and the other five were off by 0.8 eV on average (about 80%). These checks, and any counts of repeated searches, are from calculations in our DFT code, another code. The quickest 26 of 28 steps that were searched afresh in both codes had the same sort of outcome, though in one a search found only a part of the path. Their r²SCAN+rVV10 barriers and other energies differed by a mean 0.018 eV (under 2%), and by at most 0.05 eV but for two reaction energies (0.13 and 0.28 eV), whose searches probably found different products. The other 2 weren't compared. RPBE has no dispersion term, so can put a state that dispersion binds, as it does a large adsorbed molecule, far too high. The methods' agreement is therefore also counted without it. A value “on a cluster” is a hybrid's on the slab, corrected to the named method on a cluster that is cut from it, and so isn't independent of that hybrid's."], "members": [{"member": "amorphous SiO₂ with 4.1 OH per nm²; site 1; (*O)SiF₃; bond to *O (a back bond)", "note": "Its own record lists a doubt. It's to the lowest product found. The path's own is +0.31 eV in r²SCAN+rVV10.", "r²SCAN+rVV10": -0.45, "HSE06-D3(BJ)": -0.38, "rev-vdW-DF2": -0.46, "RPBE": -0.33}, {"member": "α-cristobalite SiO₂(101) with 4.9 single silanols per nm²; site 1; (*O)SiF₃; bond to *O (a back bond)", "note": "It's to the lowest product found. The path's own is +0.17 eV in r²SCAN+rVV10.", "r²SCAN+rVV10": -0.31, "HSE06-D3(BJ)": -0.23, "rev-vdW-DF2": -0.28, "RPBE": -0.16}, {"member": "β-Si₃N₄(0001) with 6.0 NH₂ and 6.0 NH per nm²; site 1; (*N)SiF₃; bond to *N (a back bond)", "note": "Its own record lists a doubt. Its path starts after some of the surface's atoms have changed their bonds, whose barrier wasn't calculated. It counts from a form of the surface 0.13 eV below the prepared one. It's to the lowest product found. The path's own is +0.48 eV in r²SCAN+rVV10.", "r²SCAN+rVV10": -0.84, "HSE06-D3(BJ)": -0.63, "rev-vdW-DF2": -0.8, "RPBE": -0.58}], "agreement": {"margin": 0.03, "all methods but RPBE": {"on_each_member's_sign": {"agree": 3, "disagree": 0}, "on_each_pair's_order": {"agree": 3, "disagree": 0}}, "all methods": {"on_each_member's_sign": {"agree": 3, "disagree": 0}, "on_each_pair's_order": {"agree": 3, "disagree": 0}}, "HSE06-D3(BJ) against r²SCAN+rVV10": {"on_each_member's_sign": {"agree": 3, "disagree": 0}, "on_each_pair's_order": {"agree": 3, "disagree": 0}, "mean_difference": 0.12, "mean_absolute_difference_as_percent_of_the_mean_size": 22.5, "mean_absolute_difference_in_changes_between_members_as_percent_of_their_mean_size": 26.4}, "rev-vdW-DF2 against r²SCAN+rVV10": {"on_each_member's_sign": {"agree": 3, "disagree": 0}, "on_each_pair's_order": {"agree": 3, "disagree": 0}, "mean_difference": 0.02, "mean_absolute_difference_as_percent_of_the_mean_size": 5.0, "mean_absolute_difference_in_changes_between_members_as_percent_of_their_mean_size": 9.4}, "RPBE against r²SCAN+rVV10": {"on_each_member's_sign": {"agree": 3, "disagree": 0}, "on_each_pair's_order": {"agree": 3, "disagree": 0}, "mean_difference": 0.177, "mean_absolute_difference_as_percent_of_the_mean_size": 33.1, "mean_absolute_difference_in_changes_between_members_as_percent_of_their_mean_size": 26.4}}}]}